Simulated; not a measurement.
{"what": "the F 1s, Si 2p, Ru 3d and O 1s XPS lines at a defect", "defect": "F in place of O", "place": "2.4 Å from the electrode's outer plane at interface 1", "stack": "amorphous SiO₂ between Ru(0001) electrodes with 1.1 more O per nm²", "series": ["XPS lines: F in place of O at the interface, for amorphous SiO₂ between electrodes, by the electrode"], "model": "The clean cell has 185 atoms and an area of 95 Å², with sides of 9.8 and 9.8 Å. It repeats the electrode and the oxide with no vacuum, so it's a shorted capacitor with two interfaces, whose outer planes of metal are 21.1 Å apart. The electrode is 5 atomic planes of hcp Ru(0001). It has r²SCAN's lattice. The oxide has 1 O atom beyond its formula for each interface. The learned potential PET-MAD melted the oxide and cooled it over 19 ps to its bulk's density, with springs that kept the electrode whole, the silica fully bonded and the layers from mixing. r²SCAN took the lowest of 2 such stacks, tried 14 local disturbances on it (none of the last round lowered it by over 0.06 eV), and relaxed its atoms and period. A later switch of two bonds lowered it by 0.7 eV, and is included. It is one model, and a real interface has many structures. A barrier comes from a straight line through the oxide's inner potentials, extended towards the metal, though in a glass they can bend. ", "method": "XPS binding energies by ΔSCF in VASP 6.6.1, with plane waves to 420 eV and PAW potentials, in the meta-GGA r²SCAN, the meta-GGA LAK and the GGA PBEsol, each self-consistent. A binding energy is the total energy with one core electron taken from one atom, less the ground state's, with the atoms held. The valence electrons relax about the hole. The hole is spherical and has no spin, and the other core electrons are frozen, so there are no multiplets, spin–orbit splittings, satellites or widths. The structures were relaxed beforehand in our DFT code's r²SCAN. The runs have the one k-point (¼, ¼, 0), 0.2 eV of Gaussian smearing and no spin. The electron goes to the Fermi level, so the cell stays neutral. The hole's periodic images are removed by this study's own model of a Gaussian charge between grounded plates, with the oxide's calculated optical permittivity. The metal's electrons screen the hole, partly on its own atom, whose gain is counted in the bands within about 1 eV of the Fermi level. Holes are made only in the metal and within about 5.5 Å of it, since in so small a cell a further one and its images can pull the oxide's conduction band down to the Fermi level. The defect has the lowest form that a search found near its site, from starts that were built by rule or proposed by learned potentials. It's named as it was built, and its bonds show what it became. Only a few of the added and near atoms have a hole. Most near ones were picked for a bond to an added atom or for the largest change of their potential in our DFT code, so they aren't typical. The Fermi level sets its charge. Its own images are removed by that model too, with the static permittivity and a charge that is fitted to the far atoms' levels. The PAW files are F, O, Ru_sv and Si_GW. Where mixing didn't settle, a run went on by direct minimisation, and any error from FEXCP is that first try's.", "known_errors": "Against measurements, this study's HSE06 values (r²SCAN's at metals) were off on average by 0.32 eV (28.4%) in 55 shifts of atoms at interfaces or defects (with the right sign in 50 of the 51 of 0.3 eV or more), 0.33 eV (12.1%) in 16 shifts between layers (with the right sign in 16 of the 16 of 0.3 eV or more) and 0.42 eV (42% of a typical shift of 1 eV) in 38 lines counted from another element's or from a metal's Fermi level. Our marks are 25% with nine right signs in ten for each of the first two groups, and 0.5 eV for the third. By those, the first misses. Without GeO₂'s values, whose miss led us to change Ge's PAW file, the first group was 0.29 eV (26.6%) off, and the first misses. 49 more measured values have no calculated one. A measured peak's assignment to a bonding is itself often inferred, and some were measured on another shell, as Ga's and Ge's 3d. Of the shifts in the first two groups, Si's 36 were 0.20 eV (10.8%) off; O's 12 were 0.50 eV (32.1%) off. As a test of the frozen core, HSE06's shifts between gas molecules were set against all-electron ΔSCF in PySCF: F 1s was, on average over 9 shifts, 0.05 eV (3%) off, mostly too large; Si 2p was, on average over 5 shifts, 0.26 eV (12%) too large; Ru 3d was, in one shift, 0.19 eV (3%) too large; O 1s was, on average over 15 shifts, 0.02 eV (1%) off. The oxide's binding energies include this model's interface dipole, and are probably too high: against 18 measurements, such stacks' barriers for electrons in our DFT code's HSE06 were 0.8 eV off on average (25%) with oxidised interfaces and 1.3 eV (42%) with stoichiometric ones, mostly too low. In r²SCAN, in two stacks on Ru, a 4 × 4 mesh of k-points lowered the metal's line by 0.12 to 0.13 eV, which can be most of a metal atom's shift, and six of the oxide's by up to 0.06 eV (6% of a shift of 1 eV). In four stacks, twice the area moved eight of the oxide's lines by −0.07 to +0.12 eV. It raised most those whose hole draws part of an electron into the oxide, as happens where the barrier is low. ", "conventions": "A shift is positive where the binding energy is higher, and counts from a layer's mean line in the clean stack: Si 2p and O 1s from that of the amorphous SiO₂ and Ru 3d from that of the electrode. A mean line is that of the layer's regular inner atoms, with their mean initial state and the mean screening of up to three of them. In the oxide they are those 3 to 5.5 Å from the metal, which screens them more than it would a thick film, and so unevenly that this zero is uncertain by a few tenths of an eV. A shift's initial-state part is that of the core's Kohn–Sham level in the ground state, and its final-state part is the rest, which comes from how the hole is screened. Each binding energy is calculated as a difference from the same line in a gas, and put on an absolute scale by the measured F 1s at 694.23 eV in HF (as given in Huang, J. Chem. Theory Comput., 20, 7990, 2024), Si 2p at 107.3 eV in SiH₄ (as given in Ozaki, arXiv:1607.05544, 2016) and O 1s at 539.9 eV in H₂O (as given in Huang, J. Chem. Theory Comput., 20, 7990, 2024). A shift uses no measured value. Bader charges are our DFT code's, in r²SCAN, without the hole. Atoms keep their numbers in the clean stack. A depth counts from the plane that divides two layers, which an interface's own atoms can lie on either side of. Added atoms follow the last. A change is an atom's binding energy with the defect, less its own in the clean stack. Places in Å count from the defect's centre, with z across the layers.", "mean_lines_of_the_clean_stack": [{"line": "Ru 3d", "layer": "electrode", "inner_atoms": 15, "of_which_a_hole_counts_in_the_mean": 1, "shift_eV": "the zero", "Ru 3d binding energy from the Fermi level, less that of gaseous RuO₄ from the vacuum, eV": {"r²SCAN": -15.12, "LAK": -15.22, "PBEsol": -14.59}, "standard_deviation_of_their_initial_state_shifts_in_PBEsol_eV": 0.02}, {"line": "Si 2p", "layer": "amorphous SiO₂", "inner_atoms": 11, "of_which_a_hole_counts_in_the_mean": 3, "shift_eV": "the zero", "standard_deviation_of_their_initial_state_shifts_in_PBEsol_eV": 0.17, "part of the line that is screening by the other layers, in the continuum model, eV": -0.45}, {"line": "O 1s", "layer": "amorphous SiO₂", "inner_atoms": 19, "of_which_a_hole_counts_in_the_mean": 3, "shift_eV": "the zero", "standard_deviation_of_their_initial_state_shifts_in_PBEsol_eV": 0.19, "part of the line that is screening by the other layers, in the continuum model, eV": -0.68}], "the_same_atoms_in_the_clean_stack": [{"atom": "Si127", "place": "2.7 Å into the amorphous SiO₂ from the electrode's outer plane at interface 1", "bonds_angstrom": {"O181": 1.608, "O184": 1.621, "O139": 1.638, "O165": 1.649}, "bader_charge": 3.34, "Si 2p shift, eV": {"r²SCAN": -1.64, "LAK": -1.68, "PBEsol": -1.47}, "parts_of_PBEsol's_shift_eV": {"initial_state": -0.59, "final_state": -0.88}, "Si 2p binding energy from the Fermi level, eV": {"r²SCAN": 102.02, "LAK": 102.17, "PBEsol": 101.88}, "its_gain_of_electrons_with_the_hole_in_r²SCAN": 0.01}, {"atom": "Ru71", "place": "in the electrode's outer plane at interface 1", "bonds_angstrom": {"O181": 1.988, "Ru58": 2.584, "Ru54": 2.598, "Ru57": 2.611, "Ru72": 2.694, "Ru75": 2.717, "Ru68": 2.723, "Ru74": 2.727, "Ru70": 2.768, "Ru67": 2.774}, "bader_charge": 0.28, "Ru 3d shift, eV": {"r²SCAN": -0.09, "PBEsol": -0.04}, "parts_of_PBEsol's_shift_eV": {"initial_state": 0.09}, "Ru 3d binding energy from the Fermi level, less that of gaseous RuO₄ from the vacuum, eV": {"r²SCAN": -15.21, "LAK": -15.35, "PBEsol": -14.63}}, {"atom": "O139", "place": "3.4 Å into the amorphous SiO₂ from the electrode's outer plane at interface 1", "bonds_angstrom": {"Si122": 1.608, "Si127": 1.638}, "bond_angles_degrees": [149], "bader_charge": -1.69, "O 1s shift, eV": {"PBEsol": -0.09}, "parts_of_PBEsol's_shift_eV": {"initial_state": -0.11, "final_state": 0.02}, "O 1s binding energy from the Fermi level, eV": {"r²SCAN": 532.14, "PBEsol": 532.15}, "its_gain_of_electrons_with_the_hole_in_r²SCAN": 0.0}], "with_the_defect": [{"place": "2.4 Å into the amorphous SiO₂ from the electrode's outer plane at interface 1", "new_bonds_angstrom": {"Ru71–F186": 2.41, "Si127–F186": 1.61}, "atoms_with_a_hole": [{"atom": "F186", "which": "added", "place": "2.4 Å into the amorphous SiO₂ from the electrode's outer plane at interface 1", "bonds_angstrom": {"Si127": 1.613, "Ru71": 2.415}, "bond_angles_degrees": [113], "bader_charge": -0.88, "F 1s binding energy from the Fermi level, eV": {"r²SCAN": 686.36, "LAK": 686.54, "PBEsol": 686.23}, "its_gain_of_electrons_with_the_hole_in_r²SCAN": 0.0}, {"atom": "Si127", "which": "bonded to the added F", "place": "2.9 Å into the amorphous SiO₂ from the electrode's outer plane at interface 1", "bonds_angstrom": {"O184": 1.602, "O165": 1.602, "F186": 1.613, "O139": 1.616}, "bader_charge": 3.36, "parts_of_PBEsol's_shift_eV": {"initial_state": 0.25, "final_state": -0.58}, "Si 2p binding energy from the Fermi level, eV": {"r²SCAN": 103.3, "LAK": 103.52, "PBEsol": 103.02}, "its_gain_of_electrons_with_the_hole_in_r²SCAN": 0.02, "change_eV": {"r²SCAN": 1.28, "LAK": 1.35, "PBEsol": 1.15}, "parts_of_PBEsol's_change_eV": {"initial_state": 0.85, "final_state": 0.3}}, {"atom": "Ru71", "which": "bonded to the added F", "place": "in the electrode's outer plane at interface 1", "bonds_angstrom": {"F186": 2.415, "Ru58": 2.569, "Ru54": 2.576, "Ru57": 2.623, "Ru72": 2.665, "Ru68": 2.692, "Ru75": 2.712, "Ru74": 2.723, "Ru70": 2.763, "Ru67": 2.765}, "bader_charge": 0.07, "Ru 3d shift, eV": {"r²SCAN": -0.43, "LAK": -0.45, "PBEsol": -0.38}, "parts_of_PBEsol's_shift_eV": {"initial_state": -0.26, "final_state": -0.12}, "Ru 3d binding energy from the Fermi level, less that of gaseous RuO₄ from the vacuum, eV": {"r²SCAN": -15.55, "LAK": -15.67, "PBEsol": -14.97}, "change_eV": {"LAK": -0.32}, "parts_of_PBEsol's_change_eV": {"initial_state": -0.35, "final_state": 0.01}}, {"atom": "O139", "which": "2.5 Å from the defect's centre", "place": "3.5 Å into the amorphous SiO₂ from the electrode's outer plane at interface 1", "bonds_angstrom": {"Si122": 1.614, "Si127": 1.616}, "bond_angles_degrees": [146], "bader_charge": -1.68, "parts_of_PBEsol's_shift_eV": {"initial_state": 0.35, "final_state": 0.16}, "O 1s binding energy from the Fermi level, eV": {"r²SCAN": 532.81, "LAK": 532.92, "PBEsol": 532.75}, "its_gain_of_electrons_with_the_hole_in_r²SCAN": 0.0, "change_eV": {"r²SCAN": 0.67, "LAK": 0.69, "PBEsol": 0.6}, "parts_of_PBEsol's_change_eV": {"initial_state": 0.46, "final_state": 0.14}}], "near_atoms_angstrom": {"F186": [0.0, 0.0, 0.0], "Si127": [-0.05, 1.53, 0.52], "Ru71": [0.15, -0.19, -2.4], "O139": [1.42, 1.78, 1.15], "O184": [-1.28, 1.58, 1.54], "O165": [2.5, -0.72], "Ru74": [-1.68, 1.83, -2.41], "Ru75": [-2.49, -0.8, -2.42], "Ru70": [0.89, 2.47, -2.43], "Ru72": [-0.59, -2.75, -2.42], "Ru67": [2.83, -2.41], "Ru68": [2.05, -2.09, -2.41], "Si122": [2.34, 1.74, 2.47], "O178": [-0.17, -0.63, 3.98], "Si104": [-2.47, 2.28, 2.37], "O88": [3.43, 0.53, 2.42], "O86": [1.27, 1.7, 3.7]}, "PBEsol's initial-state changes of the near atoms' lines, with no hole, eV": {"Si127 2p": 0.85, "Ru71 3d": -0.35, "O139 1s": 0.46, "O184 1s": 0.45, "O165 1s": 0.12, "Ru74 3d": -0.06, "Ru75 3d": -0.04, "Ru70 3d": -0.06, "Ru72 3d": -0.02, "Ru67 3d": -0.03, "Ru68 3d": -0.03, "Si122 2p": 0.24, "O178 1s": 0.17, "Si104 2p": 0.23, "O88 1s": 0.21, "O86 1s": 0.21}}], "agreement_of_the_functionals_on_the_changes": {"margin": 0.1, "all methods": {"on_each_atom's_sign": {"agree": 3, "disagree": 0}, "on_each_pair's_order": {"agree": 3, "disagree": 0}}, "LAK against r²SCAN": {"on_each_atom's_sign": {"agree": 3, "disagree": 0}, "on_each_pair's_order": {"agree": 3, "disagree": 0}, "mean_difference": 0.0367, "mean_absolute_difference_as_percent_of_the_mean_size": 4.8, "mean_absolute_difference_in_changes_between_atoms_as_percent_of_their_mean_size": 3.1}, "PBEsol against r²SCAN": {"on_each_atom's_sign": {"agree": 3, "disagree": 0}, "on_each_pair's_order": {"agree": 3, "disagree": 0}, "mean_difference": -0.0667, "mean_absolute_difference_as_percent_of_the_mean_size": 8.7, "mean_absolute_difference_in_changes_between_atoms_as_percent_of_their_mean_size": 8.0}}, "median minutes for one hole on 32 CPUs, with each functional starting from the last one's orbitals": {"PBEsol": 12.5, "r²SCAN": 5.6, "LAK": 14.8}, "run_times": ["single points of the ground state in VASP, in PBEsol, then r²SCAN, then LAK, 2 runs (185 atoms): 3,720 to 5,547 s each on 32 vCPUs (AMD EPYC).", "single points with a core hole in VASP, in PBEsol, then r²SCAN, then LAK, 14 runs (185 atoms): 1,087 to 5,090 s each on 32 vCPUs (AMD EPYC, Intel Xeon)."]}